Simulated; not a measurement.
{"material": "bilayer ZnPSe₃", "family": "van der Waals bilayers", "design": {"layer": "ZnPSe3"}, "joint": "bilayer ZnPSe₃", "method": "Two layers in vacuum, at 0 K, with their atoms and lattice relaxed in r²SCAN+rVV10 (PAW, 500 eV, and 700 eV for the lattice). They are also pressed up to 1.2 Å closer and relaxed again, and the lower minimum is kept. Stiffnesses are those between the layers' centres of mass, with each plane of atoms free to move as a whole, and that for shear is the mean of two directions. The parted layers keep the joint's lattice. Where a crystal has two unlike gaps that alternate, only one is calculated. Band gaps are found on a k-mesh, where any spin–orbit shift is r²SCAN's, and any shift to HSE06 is interpolated from a mesh that may be coarser. Energies and forces have no spin–orbit coupling or dipole correction. No other stacking, magnetic order or charge-density wave is sought.", "check_against_measurements": {"summary": "Against the shear modes of few-layer graphene, hBN and 18 stacks of chalcogenides, measured by Raman scattering or pump and probe, the mean shear stiffness was 38% off in a change between two of them, and it met the check's bar only without Bi₂Te₃ (Zhao et al., 2014), which had been set aside beforehand. It was too low in every case, and by 26 to 62% in the tellurides, among them MnBi₂Te₄ (Bartram et al., 2022), the only magnet or ternary, and one crystal's softer direction was threefold off (Froehlicher et al., 2017). Against breathing modes the normal stiffness was too low in 17 of 20 crystals, and most of its error is from Bi₂Te₃ and MnBi₂Te₄, whose measurements others contradict. The gap was 0.15 Å wider on average than 26 bulk crystals' (Crystallography Open Database), or 0.08 Å without the four whose outermost atoms are pnictogens. The work of separation missed its bar, and at 0.19 J/m² off in a change did no better than predicting none.", "properties": {"shear stiffness": {"bar": "met", "least_change_taken_as_resolved": "40%"}, "normal stiffness": {"bar": "missed, with an error in a change of 76% on all 20 crystals, against a bar of 28%, and 104% for predicting no change", "least_change_taken_as_resolved": "80%"}, "gap between the layers": {"bar": "missed, with an error in a change of 0.33 Å, against a bar of 0.15, and 0.64 for predicting no change", "least_change_taken_as_resolved": "0.35 Å"}}, "failed": {"work of separation": "an error in a change of 0.19 J/m², against a bar of 0.10 and 0.19 for predicting no change"}}, "start": "The layers began as they lie in a library's structure of the crystal, which a learned potential had relaxed. The library doesn't list that structure as measured. Their gap began at 3.12 Å. Once relaxed, they were pressed 1.2 Å closer and relaxed again, which led to the same energy, within 0.002 J/m².", "spins": "The calculation has no spin polarisation.", "k_mesh": [10, 10], "values": {"normal_stiffness_GPa_per_nm": 47.5, "breathing_mode_per_cm": 28.9, "breathing_mode_share_of_rigid_motion": 0.97, "shear_stiffness_GPa_per_nm": 9.3, "shear_modes_per_cm": [5.3, 17.1], "gap_between_outermost_nuclei_angstrom": 2.625, "nearest_atoms": "Se–Se", "nearest_distance_angstrom": 3.7, "work_of_separation_J_per_m2": 0.255, "rigid_pull_angstrom_and_J_per_m2": [[-0.3565, 0.0474], [-0.1765, 0.0096], [0.0035, 0.0], [0.1835, 0.0072], [0.3635, 0.0236], [0.5435, 0.0443], [0.7235, 0.0664], [0.9035, 0.0878], [1.0835, 0.1078]], "one_layer_as_it_lies_in_the_joint": {"method": "HSE06 plus r²SCAN's spin–orbit shift", "band_gap_eV": 2.99}, "bilayer": {"method": "HSE06 plus r²SCAN's spin–orbit shift", "band_gap_eV": 2.84}}, "structure_before_relaxing": {"lattice_angstrom": [[6.4261, 0.0, 0.0], [-3.1247, 5.6153, 0.0], [0.0, 0.0, 27.0]], "symbols": ["Zn", "Se", "Se", "Se", "Se", "P", "Zn", "P", "Se", "Se", "Zn", "Se", "Se", "Se", "Se", "P", "P", "Zn", "Se", "Se"], "positions_angstrom": [[3.33, 3.21, 10.599], [2.39, 5.363, 11.345], [2.318, 1.347, 11.938], [-0.584, 3.308, 11.205], [3.885, 2.307, 8.268], [0.241, 5.377, 10.855], [-0.029, 2.405, 8.874], [3.06, 0.238, 8.618], [0.911, 0.253, 8.127], [0.983, 4.268, 7.534], [2.703, 2.144, 16.401], [0.365, 1.918, 15.655], [3.839, 3.933, 15.062], [3.762, 2.097, 18.732], [0.714, 5.516, 15.795], [-0.692, 3.789, 16.145], [-1.258, 3.825, 18.382], [1.773, 5.47, 18.126], [0.81, 0.08, 18.873], [0.637, 3.68, 19.466]], "layer": [0, 0, 0, 0, 0, 0, 0, 0, 0, 0, 1, 1, 1, 1, 1, 1, 1, 1, 1, 1]}, "structure": {"lattice_angstrom": [[6.3566, -0.0365, 0.0], [-3.1228, 5.5368, 0.0], [0.0, 0.0, 25.92]], "symbols": ["Zn", "Se", "Se", "Se", "Se", "P", "Zn", "P", "Se", "Se", "Zn", "Se", "Se", "Se", "Se", "P", "P", "Zn", "Se", "Se"], "positions_angstrom": [[3.144, 2.964, 10.296], [2.186, 5.055, 11.119], [2.141, 1.139, 11.646], [-0.779, 3.039, 11.011], [3.73, 1.959, 8.041], [0.059, 5.066, 10.632], [-0.184, 2.051, 8.768], [2.882, -0.062, 8.418], [0.75, -0.051, 7.961], [0.787, 3.868, 7.398], [2.749, 2.291, 15.62], [0.455, 2.111, 14.797], [3.855, 4.054, 14.271], [3.911, 2.267, 17.875], [0.775, 5.682, 14.905], [-0.589, 3.965, 15.285], [-1.092, 4.027, 17.498], [1.927, 5.643, 17.148], [0.985, 0.348, 17.955], [0.812, 3.91, 18.519]], "layer": [0, 0, 0, 0, 0, 0, 0, 0, 0, 0, 1, 1, 1, 1, 1, 1, 1, 1, 1, 1]}, "run_times": ["r²SCAN+rVV10 relaxation of the lattice in the DFT code, 2 runs (20 atoms): 688 to 815 s each on 16 vCPUs (AMD EPYC).", "r²SCAN+rVV10 relaxation, 3 runs (10 to 20 atoms): 29 to 251 s each on 16 vCPUs (AMD EPYC).", "r²SCAN+rVV10 single points, 13 runs (20 atoms): 174 to 1,622 s each on 16 vCPUs (AMD EPYC, Intel Xeon).", "r²SCAN+rVV10 band edges, 4 runs (10 to 20 atoms): 18 to 64 s each on 16 vCPUs (AMD EPYC, Intel Xeon).", "r²SCAN spin–orbit band edges (10 atoms): 155 s on 16 vCPUs (AMD EPYC).", "HSE06 band edges, 2 runs (10 to 20 atoms): 138 to 564 s each on 16 vCPUs (Intel Xeon).", "r²SCAN spin–orbit band edges (20 atoms): 133 s on 60 vCPUs (AMD EPYC)."]}